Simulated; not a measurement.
{"formula": "Ba4Fe3Se10", "space_group": "P2_1/c", "property": "electric field gradients and quadrupole couplings", "method": {"name": "r²SCAN+rVV10", "program": "dft", "known_error": "In our tests on 74 crystals, none a known magnet or with a U, 83 quadrupole couplings lay typically 10% from the measured ones, but small ones can be far off, and in four salts with nearly degenerate d orbitals Fe's Mössbauer splittings were mostly 1.6 to 3 times too large."}, "notes": ["The gradients are for atoms at rest. Vzz is the tensor's principal value of largest size. A coupling is the size of eQVzz/h, for the isotope's tabulated quadrupole moment Q (Stone, IAEA, INDC(NDS)-0833, 2021). A site's number counts its element's sites in the structure's order.", "The remaining notes are on the crystal's structure and ground state.", "r²SCAN's large moments can open a gap in a chalcogenide or pnictide of Fe, Co or Ni that is really a metal, as FeSe is, though a real gap may also be over twice as wide.", "r²SCAN+rVV10 can choose the wrong magnetic order, or give one to a crystal that really has none."], "caution": "Some of these results are doubtful; see the notes after them.", "values": {"sites": {"Ba1": {"Vzz_1e21_V_per_m2": 5.05, "asymmetry": 0.89, "Vzz_axis": "at 84° to its shortest bond (to Se)", "isotope": "137Ba", "quadrupole_coupling_size_MHz": 28.8, "highest_NQR_line_MHz": 16.2}, "Ba2": {"Vzz_1e21_V_per_m2": -6.53, "asymmetry": 0.46, "Vzz_axis": "at 17° to its shortest bond (to Se)", "isotope": "137Ba", "quadrupole_coupling_size_MHz": 37.3, "highest_NQR_line_MHz": 19.3}, "Fe1": {"Vzz_1e21_V_per_m2": -10.6, "asymmetry": 0.14}, "Fe2": {"Vzz_1e21_V_per_m2": -4.68, "asymmetry": 0.85}, "Se1": {"Vzz_1e21_V_per_m2": 9.55, "asymmetry": 0.98}, "Se2": {"Vzz_1e21_V_per_m2": 8.21, "asymmetry": 0.89}, "Se3": {"Vzz_1e21_V_per_m2": -9.97, "asymmetry": 0.86}, "Se4": {"Vzz_1e21_V_per_m2": 51.1, "asymmetry": 0.3}, "Se5": {"Vzz_1e21_V_per_m2": 49.0, "asymmetry": 0.35}}}, "structure": {"cell": {"a": 8.833, "b": 8.793, "c": 12.663, "beta": 112.69}, "sites": [["Ba", "4e", 0.0605, 0.1222, 0.3341], ["Ba", "4e", 0.4695, 0.1543, 0.1537], ["Fe", "2a", 0, 0, 0], ["Fe", "4e", 0.223, 0.7117, 0.5262], ["Se", "4e", 0.0641, 0.222, 0.5889], ["Se", "4e", 0.2174, 0.6065, 0.6993], ["Se", "4e", 0.2255, 0.0109, 0.9081], ["Se", "4e", 0.3243, 0.5219, 0.089], ["Se", "4e", 0.4758, 0.2204, 0.4078]], "relaxed_in": "r²SCAN+rVV10", "starting_structure": "a calculated one from the Materials Project"}, "ground_state": {"method": "r²SCAN+rVV10", "program": "dft", "energy_above_hull_meV_per_atom": 0, "magnetic_order": "antiferromagnetic"}, "notes_on_the_results": {"notes": ["The gradients are those of the magnetic state, whose order, uneven filling of the orbitals or slight distortion can give a site a gradient or an asymmetry that the structure's symmetry forbids. Where it makes a site's atoms differ, the largest is given. Vzz runs from −9.52 to +9.55 at Se1. An NQR line leaves out the hyperfine field of that order, which would split it.", "Where the asymmetry is near 1, Vzz's sign and axis say little."]}, "run_times": {"this_property": ["r²SCAN+rVV10 single point with electric field gradients (68 atoms, 3×3×3 k-mesh, spin-polarised): 4.2 min on 32 vCPUs (AMD EPYC)."]}}